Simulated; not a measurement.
{"formula": "La4ScGa5", "space_group": "P4/mmm", "property": "plasma frequency and Fermi velocity", "method": {"name": "r²SCAN", "program": "The DFT code and BoltzTraP2 26.3.1", "known_error": "In our tests on 28 metals, its plasma frequencies missed the measured ones by 13% in the median and were mostly too high, most of all in the magnets Fe and FeSn, at 1.7 and 2.6 times the measured."}, "notes": ["BoltzTraP2 interpolated the bands from 240 irreducible k-points. The sums over the Fermi surface are at 300 K, without spin–orbit coupling. The plasma frequency is Drude's, unscreened. All electrons are taken to have one mean free path λ, which isn't calculated. Correlations that make electrons heavier are left out."], "structure": {"cell": {"a": 3.641, "c": 18.902}, "sites": [["La", "2g", 0, 0, 0.1857], ["La", "2g", 0, 0, 0.395], ["Sc", "1a", 0, 0, 0], ["Ga", "1d", 0.5, 0.5, 0.5], ["Ga", "2h", 0.5, 0.5, 0.0749], ["Ga", "2h", 0.5, 0.5, 0.2894]], "relaxed_in": "r²SCAN", "starting_structure": "a calculated one from the Alexandria database"}, "values": {"plasma_frequency_eV": 3.24, "rms_fermi_velocity_1e5_m_per_s": 4.74, "resistivity_times_mean_free_path_1e-16_ohm_m2": 26.4, "lowest_plasma_frequency_eV": 2.38, "highest_plasma_frequency_eV": 3.6, "resistivity_times_mean_free_path_along_best_axis_1e-16_ohm_m2": 21.4, "resistivity_times_mean_free_path_along_worst_axis_1e-16_ohm_m2": 50.0}, "ground_state": {"method": "r²SCAN", "program": "dft", "energy_above_hull_meV_per_atom": 76, "magnetic_order": "none"}, "notes_on_the_results": {"notes": ["The plasma frequency is 3.60 eV in the ab plane and 2.38 along c, with a root mean square of 3.24. On their own k-mesh, these sums have 0.45 states per eV and atom at the Fermi level.", "The resistivity times λ is 21.4 × 10⁻¹⁶ Ω m² in the ab plane and 50.0 along c, with a harmonic mean of 26.4."]}, "run_times": {"this_property": ["r²SCAN single point with band energies (10 atoms, 256 k-points, bands at 45 k-points): 19 s on 4 vCPUs (AMD EPYC).", "r²SCAN single point with band energies, 4 runs (10 atoms, 256 k-points): from 12 s (bands at 108 k-points) to 19 s (bands at 320 k-points) on 16 vCPUs (AMD EPYC), summing to 65 s.", "BoltzTraP2, band interpolation and Boltzmann transport, 3 runs (10 atoms, 10 bands): from 6 s (45 irreducible k-points) to 7 s (240 irreducible k-points) on 4 vCPUs (Intel Xeon), summing to 20 s.", "Together these used 20 vCPU-minutes."]}}